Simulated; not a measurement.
{"material": "amorphous SiO₂/largely crystalline HfO₂ with an oxide layer of 75% Sn and 25% Ti", "family": "dipole layers between amorphous silica and largely crystalline hafnia", "design": {"dopant": "Ti", "codopant": "Sn", "share": 75}, "added_cations_1e14_per_cm2": {"Sn": 5.44, "Ti": 1.81}, "method": "Learned potentials made this structure. NEP89 quenched the two films, and PET-MAD relaxed them, and then, with every mass set to 25 u, melted the middle of the stack at 5000 K, held it at 3200 K for 4.5 ps, cooled it to 1400 K in 9 ps and then to 100 K, and relaxed it. r²SCAN at 500 eV (PAW, Γ point, dipole correction) then relaxed it for up to 12 steps, towards 0.12 eV/Å. Atoms tagged 0 stayed where the potentials put them, and those tagged 2 moved as one body. The undoped stacks' and crystalline oxides' values were calculated beforehand in the DFT code, with the same PAW files. A threshold shift is the vacuum step of a blank, which is the same stack with a layer of HfO₂, less this stack's.", "check_against_measurements": "This method missed its check: for six elements, differences between mean shifts were 0.32 V off, where 0.25 was allowed and predicting no change gives 0.44. That supports a large change's direction, and not its size. The other quantities are unchecked. No measured shift was compared for Sn. Measured with Ti alone, in other stacks: about +0.25 V for 1 nm of its oxide (Maeng et al., Applied Physics Letters 96, 082905, 2010).", "limits": "There is no silicon channel, gate metal or fixed charge, and the layer was put at the interface by hand. The potentials have no explicit long-range electrostatics. PET-MAD's energies favour large dipoles more than r²SCAN's do, so it probably exaggerates differences between layers. The slab's free faces can set its gap. The melt's height is fixed by an assumed volume for each oxide, which the added thickness mostly repeats.", "note": "This is one small glass. Its step scatters from glass to glass by 0.6 to 1.2 V, depending on the layer, so only the mean of many is a prediction. A state's shares are as the DFT code divides it among the atoms, and another division would give other shares.", "zero_of_the_shifts": "The blank only adds HfO₂ to HfO₂, which should shift nothing, yet its vacuum step lies 0.26 ± 0.05 V from that of the stack with no layer, for an unknown cause. So the zero of these shifts is unsure by about that much, and those from the blank were mostly more negative than the measured ones. This layer's mean shift is negative from the blank and positive from the stack with no layer, so the calculation doesn't show which way it moves a threshold.", "threshold_shift_of_all_cells_V": {"mean": -0.177, "standard_error": 0.064, "cells": 120, "mean_from_the_stack_with_no_layer": 0.059}, "r2SCAN": {"vacuum_step_hafnia_less_silica_eV": -1.025, "slab_gap_eV": 1.76, "highest_filled_state_shares": {"O": 0.95, "Si": 0.0, "Hf": 0.05, "Sn": 0.0, "Ti": 0.0}, "lowest_empty_state_shares": {"O": 0.56, "Si": 0.01, "Hf": 0.03, "Sn": 0.39, "Ti": 0.01}, "threshold_shift_V": -0.314, "largest_force_left_eV_per_angstrom": 0.106, "dopants": {"Sn": {"effective_coordination_number": 4.67, "oxygen_bond_angstrom": 2.043, "share_of_its_oxygens_on_Si": 0.29, "share_of_its_oxygens_on_Hf": 0.57}, "Ti": {"effective_coordination_number": 5.08, "oxygen_bond_angstrom": 1.914, "share_of_its_oxygens_on_Si": 0.18, "share_of_its_oxygens_on_Hf": 0.91}}, "Si_O_Si_bridges": 42, "oxygens_on_one_Si": 12, "O_O_bonds": 0}, "structure_from_the_learned_potentials": {"cell_angstrom": [10.5, 10.5, 30.0], "elements": "O Si O O O O Si O O O Si O O O Si O O Si O Si O Si O O O Si O Si Si O Si Si O O O O Si O O O O O Si O O O O O Si Si Si Si O O O O O O O O Si O O Si Si Si O O Si O Si O Hf O O O Hf Hf Hf O O O Hf Hf O O O Hf Hf O O Hf O O O O Hf O O Hf Hf Hf O O O O O O Hf O Hf O O O O O Hf O Hf Hf O Hf O Hf O O O O O O Hf O Hf O O O O O Hf Hf O O O O Sn Sn O O O O O O O O O Sn O O O O Ti O Ti O Sn O Sn Sn", "tags": "101011110110010110111010100010111101110000100001001010100100000101101100222222211122122112121111122112221122211121212121212121212211221212111211111111111111111111111111", "positions_angstrom": [[4.861, 2.931, 13.336], [9.276, 6.598, 9.129], [9.054, 2.171, 10.835], [2.996, 5.014, 5.412], [6.511, 2.457, 11.33], [8.803, 9.644, 13.609], [10.262, 9.452, 12.725], [0.23, 9.204, 16.447], [1.563, 6.036, 7.143], [9.041, 6.142, 10.652], [10.228, 1.896, 11.952], [9.256, 2.443, 7.697], [2.486, 1.594, 9.136], [6.226, 9.369, 13.552], [8.118, 1.306, 7.586], [7.506, 0.062, 11.42], [7.336, 3.822, 13.633], [5.619, 5.34, 8.683], [3.578, 8.624, 14.053], [3.548, 8.56, 10.437], [7.144, 1.363, 13.67], [3.418, 9.474, 7.666], [9.819, 2.366, 13.423], [8.483, 7.932, 8.611], [2.713, 9.239, 11.639], [4.455, 5.193, 6.115], [5.246, 6.572, 5.753], [1.819, 4.564, 6.479], [2.612, 9.614, 13.21], [4.248, 5.209, 7.773], [5.283, 9.012, 19.588], [1.778, 2.943, 9.94], [2.823, 7.098, 10.077], [2.668, 4.296, 10.333], [0.328, 7.123, 9.075], [9.374, 6.008, 13.251], [7.343, 10.344, 13.015], [3.795, 5.927, 12.164], [0.644, 3.569, 8.984], [4.739, 2.2, 7.829], [10.146, 8.079, 6.701], [4.772, 8.794, 7.09], [10.038, 6.513, 11.893], [6.522, 4.073, 8.164], [7.016, 1.912, 6.552], [3.622, 9.763, 9.269], [6.17, 6.789, 8.211], [10.462, 2.889, 16.299], [5.922, 2.996, 7.073], [5.887, 7.631, 6.837], [7.606, 1.494, 10.584], [8.675, 8.676, 7.185], [10.414, 0.27, 11.86], [8.685, 10.321, 7.234], [1.117, 2.48, 11.342], [0.257, 4.085, 6.376], [2.465, 3.141, 7.001], [10.098, 8.143, 11.841], [2.119, 8.528, 7.519], [7.323, 1.287, 9.0], [10.026, 3.853, 7.83], [3.101, 0.407, 6.933], [5.366, 3.873, 5.813], [5.262, 6.477, 11.503], [0.922, 7.451, 7.582], [6.391, 2.707, 12.932], [1.067, 5.923, 11.739], [9.201, 5.213, 8.23], [2.532, 5.778, 11.041], [5.458, 5.414, 10.266], [3.167, 1.871, 7.681], [7.318, 8.254, 6.347], [9.734, 2.407, 23.058], [8.38, 9.411, 24.519], [3.129, 5.907, 24.529], [8.379, 5.907, 24.52], [9.747, 5.906, 23.052], [7.078, 4.154, 24.158], [9.747, 9.408, 23.05], [4.322, 5.774, 20.964], [7.227, 2.572, 16.551], [2.071, 0.28, 18.316], [1.832, 7.657, 24.159], [7.084, 7.658, 24.15], [9.616, 5.962, 20.888], [8.321, 0.671, 22.568], [5.93, 2.409, 24.587], [5.809, 3.275, 17.722], [2.715, 7.81, 20.492], [3.071, 4.15, 22.578], [4.186, 2.456, 20.934], [1.825, 0.659, 24.166], [9.252, 4.616, 18.655], [1.61, 7.571, 18.744], [9.199, 0.663, 15.818], [8.363, 7.272, 15.604], [8.636, 2.7, 15.152], [0.677, 2.407, 24.588], [5.6, 4.155, 22.774], [0.362, 5.911, 19.175], [0.442, 0.879, 16.93], [4.495, 5.908, 23.056], [0.351, 4.155, 22.775], [5.939, 5.912, 24.578], [2.257, 1.492, 16.141], [6.812, 3.287, 19.513], [3.084, 7.659, 22.574], [5.599, 0.661, 22.774], [4.483, 2.409, 23.065], [9.55, 2.431, 20.921], [3.262, 0.746, 20.28], [1.728, 2.037, 20.354], [5.94, 9.406, 24.58], [4.374, 9.304, 20.955], [5.61, 7.659, 22.762], [2.418, 3.98, 14.782], [7.078, 0.66, 24.157], [4.697, 10.263, 18.793], [4.494, 9.409, 23.058], [8.407, 7.767, 20.435], [3.121, 2.41, 24.547], [2.996, 4.09, 20.33], [8.322, 4.148, 22.57], [8.325, 4.053, 20.391], [0.688, 5.911, 24.583], [4.656, 3.636, 15.991], [3.128, 9.41, 24.53], [1.825, 5.909, 20.621], [0.351, 0.662, 22.775], [3.07, 0.671, 22.579], [8.427, 5.892, 17.228], [8.528, 4.745, 15.582], [1.826, 4.154, 24.165], [8.371, 2.409, 24.538], [6.521, 5.438, 17.772], [0.362, 7.658, 22.765], [7.08, 5.98, 20.374], [8.334, 7.66, 22.565], [0.112, 0.716, 20.379], [3.56, 2.079, 14.647], [9.16, 7.288, 18.624], [0.687, 9.405, 24.581], [4.23, 2.002, 18.139], [1.852, 9.669, 20.651], [4.094, 5.254, 15.022], [5.097, 9.175, 15.227], [3.476, 9.02, 16.664], [6.54, 6.394, 12.431], [1.642, 4.36, 18.524], [9.598, 9.385, 20.896], [9.951, 0.877, 18.594], [4.371, 4.514, 18.883], [4.544, 7.59, 19.164], [6.714, 9.31, 16.388], [2.89, 0.687, 13.425], [1.772, 7.894, 16.784], [2.692, 6.177, 16.155], [0.243, 6.071, 16.942], [6.83, 8.806, 19.801], [5.679, 6.407, 14.958], [3.577, 0.54, 17.296], [1.05, 9.29, 13.698], [5.495, 5.886, 19.453], [4.65, 0.661, 15.613], [8.627, 9.239, 15.796], [5.007, 8.006, 10.947], [1.319, 4.4, 16.488], [7.56, 5.868, 14.065]]}, "structure_after_r2SCAN": {"cell_angstrom": [10.5, 10.5, 30.0], "elements": "O Si O O O O Si O O O Si O O O Si O O Si O Si O Si O O O Si O Si Si O Si Si O O O O Si O O O O O Si O O O O O Si Si Si Si O O O O O O O O Si O O Si Si Si O O Si O Si O Hf O O O Hf Hf Hf O O O Hf Hf O O O Hf Hf O O Hf O O O O Hf O O Hf Hf Hf O O O O O O Hf O Hf O O O O O Hf O Hf Hf O Hf O Hf O O O O O O Hf O Hf O O O O O Hf Hf O O O O Sn Sn O O O O O O O O O Sn O O O O Ti O Ti O Sn O Sn Sn", "tags": "101011110110010110111010100010111101110000100001001010100100000101101100222222211122122112121111122112221122211121212121212121212211221212111211111111111111111111111111", "positions_angstrom": [[4.853, 2.924, 13.231], [9.276, 6.598, 9.129], [9.079, 2.168, 10.787], [2.996, 5.014, 5.412], [6.531, 2.467, 11.269], [8.794, 9.625, 13.539], [10.26, 9.444, 12.672], [0.226, 9.177, 16.35], [1.563, 6.036, 7.143], [9.044, 6.128, 10.643], [10.245, 1.87, 11.898], [9.256, 2.443, 7.697], [2.486, 1.594, 9.136], [6.202, 9.378, 13.452], [8.118, 1.306, 7.586], [7.531, 0.058, 11.364], [7.325, 3.82, 13.561], [5.619, 5.34, 8.683], [3.581, 8.601, 13.934], [3.527, 8.544, 10.41], [7.139, 1.359, 13.592], [3.418, 9.474, 7.666], [9.826, 2.323, 13.366], [8.483, 7.932, 8.611], [2.633, 9.205, 11.572], [4.455, 5.193, 6.115], [5.246, 6.572, 5.753], [1.819, 4.564, 6.479], [2.59, 9.598, 13.136], [4.248, 5.209, 7.773], [5.314, 8.976, 19.399], [1.787, 2.941, 9.93], [2.834, 7.068, 10.045], [2.685, 4.286, 10.319], [0.328, 7.123, 9.075], [9.387, 6.011, 13.229], [7.345, 10.336, 12.95], [3.799, 5.919, 12.158], [0.644, 3.569, 8.984], [4.739, 2.2, 7.829], [10.146, 8.079, 6.701], [4.772, 8.794, 7.09], [10.053, 6.501, 11.87], [6.522, 4.073, 8.164], [7.016, 1.912, 6.552], [3.622, 9.763, 9.269], [6.17, 6.789, 8.211], [10.462, 2.862, 16.186], [5.922, 2.996, 7.073], [5.887, 7.631, 6.837], [7.628, 1.499, 10.562], [8.675, 8.676, 7.185], [10.423, 0.248, 11.788], [8.685, 10.321, 7.234], [1.136, 2.474, 11.33], [0.257, 4.085, 6.376], [2.465, 3.141, 7.001], [10.119, 8.128, 11.801], [2.119, 8.528, 7.519], [7.323, 1.287, 9.0], [10.026, 3.853, 7.83], [3.101, 0.407, 6.933], [5.366, 3.873, 5.813], [5.259, 6.49, 11.486], [0.922, 7.451, 7.582], [6.387, 2.704, 12.863], [1.077, 5.908, 11.716], [9.201, 5.213, 8.23], [2.542, 5.764, 11.023], [5.444, 5.417, 10.261], [3.167, 1.871, 7.681], [7.318, 8.254, 6.347], [9.779, 2.37, 22.891], [8.424, 9.374, 24.351], [3.174, 5.87, 24.361], [8.424, 5.869, 24.353], [9.792, 5.868, 22.884], [7.123, 4.117, 23.99], [9.792, 9.371, 22.882], [4.34, 5.789, 20.792], [7.191, 2.502, 16.406], [2.064, 0.246, 18.166], [1.877, 7.619, 23.991], [7.129, 7.62, 23.982], [9.649, 5.93, 20.725], [8.366, 0.634, 22.401], [5.974, 2.372, 24.419], [5.814, 3.228, 17.6], [2.777, 7.743, 20.337], [3.116, 4.112, 22.41], [4.228, 2.424, 20.771], [1.87, 0.622, 23.998], [9.29, 4.578, 18.508], [1.645, 7.524, 18.595], [9.202, 0.631, 15.718], [8.357, 7.265, 15.517], [8.631, 2.674, 15.066], [0.722, 2.37, 24.42], [5.645, 4.117, 22.606], [0.401, 5.871, 19.029], [0.456, 0.85, 16.809], [4.54, 5.87, 22.888], [0.396, 4.117, 22.608], [5.984, 5.875, 24.411], [2.263, 1.515, 16.028], [6.865, 3.206, 19.346], [3.128, 7.622, 22.407], [5.644, 0.624, 22.606], [4.528, 2.371, 22.898], [9.598, 2.395, 20.753], [3.301, 0.707, 20.14], [1.77, 1.993, 20.189], [5.985, 9.368, 24.412], [4.446, 9.257, 20.784], [5.655, 7.621, 22.594], [2.416, 3.978, 14.636], [7.123, 0.623, 23.99], [4.73, 10.235, 18.618], [4.539, 9.372, 22.89], [8.446, 7.728, 20.284], [3.166, 2.373, 24.379], [3.028, 4.03, 20.176], [8.367, 4.111, 22.402], [8.354, 3.996, 20.234], [0.733, 5.873, 24.415], [4.641, 3.658, 15.884], [3.173, 9.373, 24.362], [1.85, 5.852, 20.473], [0.396, 0.624, 22.607], [3.115, 0.634, 22.412], [8.437, 5.859, 17.128], [8.534, 4.718, 15.489], [1.871, 4.117, 23.997], [8.416, 2.372, 24.37], [6.538, 5.38, 17.622], [0.406, 7.62, 22.598], [7.117, 5.92, 20.206], [8.379, 7.622, 22.397], [0.132, 0.675, 20.221], [3.553, 2.065, 14.531], [9.21, 7.261, 18.476], [0.732, 9.367, 24.414], [4.214, 1.981, 18.027], [1.92, 9.609, 20.484], [4.087, 5.258, 14.884], [5.086, 9.15, 15.121], [3.453, 9.011, 16.534], [6.56, 6.42, 12.384], [1.679, 4.318, 18.361], [9.637, 9.342, 20.722], [9.944, 0.846, 18.45], [4.413, 4.489, 18.752], [4.562, 7.565, 18.964], [6.705, 9.31, 16.269], [2.884, 0.668, 13.324], [1.767, 7.871, 16.646], [2.688, 6.189, 15.986], [0.265, 6.036, 16.795], [6.861, 8.727, 19.599], [5.664, 6.416, 14.871], [3.577, 0.524, 17.165], [1.038, 9.298, 13.66], [5.526, 5.874, 19.298], [4.651, 0.649, 15.487], [8.621, 9.221, 15.725], [4.983, 8.016, 10.944], [1.325, 4.36, 16.343], [7.563, 5.856, 14.006]]}, "run_times": ["melt and quench of 2 cells with the learned potential PET-MAD, 64 runs (168 atoms): 2,033 to 5,583 s each on 4 vCPUs (AMD EPYC, Intel Xeon).", "r²SCAN relaxation, 127 runs (168 atoms): 109 to 1,089 s each on 16 vCPUs (AMD EPYC, Intel Xeon).", "HSE06 single point, 3 runs (168 atoms): 490 to 1,494 s each on 16 vCPUs (AMD EPYC, Intel Xeon)."]}